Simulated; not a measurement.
{"material": "Mg₀.₀₆₂₅Cd₀.₁₂₅Zn₀.₈₁₂₅O/Mg₀.₃₇₅Zn₀.₆₂₅O on ZnO(0001)", "family": "junctions of wurtzite nitrides and oxides", "design": {"substrate": "ZnO", "face": "0001", "first": "Mg0.0625Cd0.125Zn0.8125O", "second": "Mg0.375Zn0.625O"}, "junction": "Mg₀.₀₆₂₅Cd₀.₁₂₅Zn₀.₈₁₂₅O/Mg₀.₃₇₅Zn₀.₆₂₅O on ZnO(0001)", "substrate": "ZnO", "face": "0001", "method": "VASP. Each layer is strained to the substrate's lattice and relaxed in r²SCAN+rVV10. Its band edges are HSE06's, plus the shift that spin–orbit coupling gives the valence edge in r²SCAN. A superlattice of the two, relaxed in r²SCAN, lines them up. An alloy's conduction edge is the centre of its lowest unfolded valley.", "check_against_measurements": {"summary": "Against ten measured wurtzite junctions, all with GaN or ZnO as one side, changes in the barrier for holes were worse than predicting none. That comes from ScAlN on GaN, which missed a second-hand value (Jin et al., 2020, as quoted by Lonergan et al., 2026) by 0.79 eV. Our DFT code gives the same barrier within 0.01, and the cause is unchecked. Scandium was left out of these rules after that was seen. The other nine missed by 0.07 on average, where their measured barriers average only 0.11 and none is over 0.25, so they miss the bar too. Of four barriers for electrons, two came out at about half the measured value, and one at over twice it. Larger barriers are unchecked, and the gaps weren't scored.", "properties": {"barrier for electrons": {"bar": "missed, with only four measured junctions against the six needed, which were 0.18 eV off on barriers that average 0.33", "least_change_taken_as_resolved": "0.35 eV"}, "barrier for holes": {"bar": "missed, with an error in a change of 0.25 eV, or 0.09 without one junction with scandium, where predicting no change has 0.17 and the bar is half of that", "least_change_taken_as_resolved": "0.35 eV"}}, "failed": {"barrier for holes, counting one junction with scandium, which was then left out of the family": "an error in a change of 0.25 eV, against a bar of 0.09 and 0.17 for predicting no change"}}, "limits": "The atoms are at rest and the interfaces abrupt. Each layer is taken as coherent and uniform, whether or not it could be grown so. This method's gaps are mostly too small, by up to about 0.3 eV in cubic III–V compounds, 0.5 in cubic II–VI ones and 0.9 in ZnO, so it can close a narrow gap that is really open. On this polar face the layers' polarisation gives them fields. The barriers are the steps at the interfaces, without those. An alloy's small cell can split its top valence bands without any strain, which lifts its valence edge. The small cell also mixes the valleys, so the conduction edge can lie 0.3 eV above the cell's lowest level, and is then uncertain by about 0.1. The line-up is the mean over two cuts of the alloy's cell, of which the first is shown.", "definition": "A barrier is the step in energy that a carrier meets in passing from the first layer into the second, as the mean of the superlattice's two interfaces. For electrons it is the second layer's conduction edge less the first's, and for holes the first layer's valence edge less the second's.", "barriers_eV": {"HSE06": {"electrons": 0.764, "holes": 0.351}, "HSE06 with spin–orbit coupling": {"electrons": 0.764, "holes": 0.357}}, "alignment_as_calculated": "of type I, with both carriers in the first layer", "fields_along_0001_in_the_superlattices_layers_MV_per_cm": [-2.8, 4.1], "first_layer": {"material": "Mg0.0625Cd0.125Zn0.8125O", "cell": "one special quasirandom structure of 32 atoms", "unstrained_a_by_Vegards_law_A": 3.275, "mean_strain_in_plane_percent": -1.44, "strain_along_growth_axis_percent": 1.29, "mean_tensile_stress_in_plane_GPa": -3.0, "mean_bond_lengths_A": {"Cd–O": 2.152, "Mg–O": 1.957, "Zn–O": 1.969}, "band_gap_eV": {"HSE06": 2.235, "HSE06 with spin–orbit coupling": 2.219}, "HSE06_valleys_above_conduction_edge_eV": {"Γ": [0.0], "U": [4.7, 4.69, 4.7], "M": [5.18, 5.17, 5.13], "K": [6.43]}, "r2SCAN_splitting_of_top_two_valence_bands_by_strain_and_the_cells_low_symmetry_eV": 0.028, "structure_before_relaxing": {"cell_A": [[6.456, 0.0, 0.0], [-3.228, 5.591, 0.0], [0.0, 0.0, 10.672]], "symbols": ["Cd", "O", "Zn", "O", "Zn", "O", "Zn", "O", "Zn", "O", "Cd", "O", "Zn", "O", "Zn", "O", "Zn", "O", "Zn", "O", "Zn", "O", "Zn", "O", "Zn", "O", "Zn", "O", "Mg", "O", "Zn", "O"], "positions_A": [[0.0, 1.864, 1.334], [0.0, 1.864, 3.335], [1.614, 0.932, 4.002], [1.614, 0.932, 0.667], [0.0, 1.864, 6.67], [0.0, 1.864, 8.671], [1.614, 0.932, 9.338], [1.614, 0.932, 6.003], [-1.614, 4.659, 1.334], [-1.614, 4.659, 3.335], [0.0, 3.727, 4.002], [0.0, 3.727, 0.667], [-1.614, 4.659, 6.67], [-1.614, 4.659, 8.671], [0.0, 3.727, 9.338], [0.0, 3.727, 6.003], [3.228, 1.864, 1.334], [3.228, 1.864, 3.335], [4.842, 0.932, 4.002], [4.842, 0.932, 0.667], [3.228, 1.864, 6.67], [3.228, 1.864, 8.671], [4.842, 0.932, 9.338], [4.842, 0.932, 6.003], [1.614, 4.659, 1.334], [1.614, 4.659, 3.335], [3.228, 3.727, 4.002], [3.228, 3.727, 0.667], [1.614, 4.659, 6.67], [1.614, 4.659, 8.671], [3.228, 3.727, 9.338], [3.228, 3.727, 6.003]]}, "structure_after_relaxing": {"cell_A": [[6.456, 0.0, 0.0], [-3.228, 5.591, 0.0], [0.0, 0.0, 10.717]], "symbols": ["Cd", "O", "Zn", "O", "Zn", "O", "Zn", "O", "Zn", "O", "Cd", "O", "Zn", "O", "Zn", "O", "Zn", "O", "Zn", "O", "Zn", "O", "Zn", "O", "Zn", "O", "Zn", "O", "Mg", "O", "Zn", "O"], "positions_A": [[-0.0, 1.861, 1.378], [-0.005, 1.767, 3.531], [1.638, 0.918, 4.077], [1.733, 0.889, 0.557], [-0.0, 1.815, 6.736], [0.001, 1.845, 8.72], [1.641, 0.929, 9.325], [1.629, 0.902, 6.054], [-1.628, 4.672, 1.264], [-1.734, 4.746, 3.229], [-0.017, 3.818, 4.135], [-0.003, 3.853, 0.562], [-1.649, 4.638, 6.754], [-1.641, 4.647, 8.713], [0.011, 3.738, 9.312], [0.021, 3.723, 6.295], [3.222, 1.854, 1.362], [3.224, 1.864, 3.356], [4.808, 0.919, 4.079], [4.717, 0.89, 0.569], [3.242, 1.874, 6.678], [3.232, 1.878, 8.645], [4.82, 0.927, 9.341], [4.838, 0.894, 6.057], [1.619, 4.673, 1.273], [1.716, 4.741, 3.239], [3.224, 3.743, 3.99], [3.222, 3.702, 0.66], [1.664, 4.653, 6.763], [1.653, 4.653, 8.709], [3.229, 3.702, 9.408], [3.223, 3.729, 5.981]]}}, "second_layer": {"material": "Mg0.375Zn0.625O", "cell": "one special quasirandom structure of 32 atoms", "unstrained_a_by_Vegards_law_A": 3.231, "mean_strain_in_plane_percent": -0.09, "strain_along_growth_axis_percent": -0.45, "mean_tensile_stress_in_plane_GPa": -1.0, "mean_bond_lengths_A": {"Mg–O": 1.957, "Zn–O": 1.972}, "band_gap_eV": {"HSE06": 3.35, "HSE06 with spin–orbit coupling": 3.341}, "HSE06_valleys_above_conduction_edge_eV": {"Γ": [0.0], "U": [4.44, 4.43, 4.43], "M": [5.12, 5.12, 5.11], "K": [5.94]}, "r2SCAN_splitting_of_top_two_valence_bands_by_strain_and_the_cells_low_symmetry_eV": 0.037, "structure_before_relaxing": {"cell_A": [[6.456, 0.0, 0.0], [-3.228, 5.591, 0.0], [0.0, 0.0, 10.422]], "symbols": ["Mg", "O", "Zn", "O", "Zn", "O", "Mg", "O", "Zn", "O", "Mg", "O", "Zn", "O", "Zn", "O", "Zn", "O", "Zn", "O", "Zn", "O", "Mg", "O", "Zn", "O", "Zn", "O", "Mg", "O", "Mg", "O"], "positions_A": [[0.0, 1.864, 1.303], [0.0, 1.864, 3.257], [1.614, 0.932, 3.908], [1.614, 0.932, 0.651], [0.0, 1.864, 6.514], [0.0, 1.864, 8.468], [1.614, 0.932, 9.119], [1.614, 0.932, 5.862], [-1.614, 4.659, 1.303], [-1.614, 4.659, 3.257], [0.0, 3.727, 3.908], [0.0, 3.727, 0.651], [-1.614, 4.659, 6.514], [-1.614, 4.659, 8.468], [0.0, 3.727, 9.119], [0.0, 3.727, 5.862], [3.228, 1.864, 1.303], [3.228, 1.864, 3.257], [4.842, 0.932, 3.908], [4.842, 0.932, 0.651], [3.228, 1.864, 6.514], [3.228, 1.864, 8.468], [4.842, 0.932, 9.119], [4.842, 0.932, 5.862], [1.614, 4.659, 1.303], [1.614, 4.659, 3.257], [3.228, 3.727, 3.908], [3.228, 3.727, 0.651], [1.614, 4.659, 6.514], [1.614, 4.659, 8.468], [3.228, 3.727, 9.119], [3.228, 3.727, 5.862]]}, "structure_after_relaxing": {"cell_A": [[6.456, 0.0, 0.0], [-3.228, 5.591, 0.0], [0.0, 0.0, 10.369]], "symbols": ["Mg", "O", "Zn", "O", "Zn", "O", "Mg", "O", "Zn", "O", "Mg", "O", "Zn", "O", "Zn", "O", "Zn", "O", "Zn", "O", "Zn", "O", "Mg", "O", "Zn", "O", "Zn", "O", "Mg", "O", "Mg", "O"], "positions_A": [[-0.0, 1.859, 1.273], [-0.001, 1.875, 3.236], [1.592, 0.927, 3.885], [1.6, 0.936, 0.635], [-0.007, 1.887, 6.487], [-0.001, 1.86, 8.468], [1.623, 0.932, 9.034], [1.607, 0.928, 5.867], [-1.624, 4.67, 1.278], [-1.612, 4.655, 3.258], [-0.004, 3.725, 3.863], [0.001, 3.725, 0.681], [-1.602, 4.637, 6.473], [-1.619, 4.659, 8.451], [0.014, 3.743, 9.061], [0.013, 3.732, 5.825], [3.223, 1.845, 1.281], [3.222, 1.852, 3.261], [4.857, 0.939, 3.881], [4.85, 0.937, 0.642], [3.234, 1.864, 6.471], [3.229, 1.864, 8.451], [4.833, 0.931, 9.043], [4.849, 0.925, 5.863], [1.619, 4.674, 1.29], [1.608, 4.658, 3.273], [3.232, 3.724, 3.872], [3.222, 3.72, 0.648], [1.612, 4.656, 6.459], [1.63, 4.667, 8.423], [3.227, 3.722, 9.046], [3.223, 3.728, 5.857]]}}, "superlattice_before_relaxing": {"cell_A": [[6.456, 0.0, 0.0], [-3.228, 5.591, 0.0], [0.0, 0.0, 31.628]], "symbols": ["Cd", "O", "Zn", "O", "Zn", "O", "Zn", "O", "Zn", "O", "Cd", "O", "Zn", "O", "Zn", "O", "Zn", "O", "Zn", "O", "Zn", "O", "Zn", "O", "Zn", "O", "Zn", "O", "Mg", "O", "Zn", "O", "Cd", "O", "Zn", "O", "Zn", "O", "Cd", "O", "Zn", "O", "Zn", "O", "Zn", "O", "Zn", "O", "Mg", "O", "Zn", "O", "Zn", "O", "Mg", "O", "Zn", "O", "Mg", "O", "Zn", "O", "Zn", "O", "Zn", "O", "Zn", "O", "Zn", "O", "Mg", "O", "Zn", "O", "Zn", "O", "Mg", "O", "Mg", "O", "Mg", "O", "Zn", "O", "Zn", "O", "Mg", "O", "Zn", "O", "Zn", "O", "Zn", "O", "Zn", "O"], "positions_A": [[-0.0, 1.861, 1.378], [-0.005, 1.767, 3.531], [1.638, 0.918, 4.077], [1.733, 0.889, 0.557], [-0.0, 1.815, 6.736], [0.001, 1.845, 8.72], [1.641, 0.929, 9.325], [1.629, 0.902, 6.054], [-1.628, 4.672, 1.264], [-1.734, 4.746, 3.229], [-0.017, 3.818, 4.135], [-0.003, 3.853, 0.562], [-1.649, 4.638, 6.754], [-1.641, 4.647, 8.713], [0.011, 3.738, 9.312], [0.021, 3.723, 6.295], [3.222, 1.854, 1.362], [3.224, 1.864, 3.356], [4.808, 0.919, 4.079], [4.717, 0.89, 0.569], [3.242, 1.874, 6.678], [3.232, 1.878, 8.645], [4.82, 0.927, 9.341], [4.838, 0.894, 6.057], [1.619, 4.673, 1.273], [1.716, 4.741, 3.239], [3.224, 3.743, 3.99], [3.222, 3.702, 0.66], [1.664, 4.653, 6.763], [1.653, 4.653, 8.709], [3.229, 3.702, 9.408], [3.223, 3.729, 5.981], [-0.0, 1.861, 12.095], [-0.005, 1.767, 14.247], [1.638, 0.918, 14.793], [1.733, 0.889, 11.273], [-1.628, 4.672, 11.981], [-1.734, 4.746, 13.946], [-0.017, 3.818, 14.852], [-0.003, 3.853, 11.279], [3.222, 1.854, 12.078], [3.224, 1.864, 14.072], [4.808, 0.919, 14.796], [4.717, 0.89, 11.285], [1.619, 4.673, 11.99], [1.716, 4.741, 13.955], [3.224, 3.743, 14.707], [3.222, 3.702, 11.376], [-0.0, 1.859, 17.348], [-0.001, 1.875, 19.311], [1.592, 0.927, 19.96], [1.6, 0.936, 16.71], [-0.007, 1.887, 22.562], [-0.001, 1.86, 24.542], [1.623, 0.932, 25.109], [1.607, 0.928, 21.942], [-1.624, 4.67, 17.352], [-1.612, 4.655, 19.333], [-0.004, 3.725, 19.938], [0.001, 3.725, 16.756], [-1.602, 4.637, 22.548], [-1.619, 4.659, 24.526], [0.014, 3.743, 25.136], [0.013, 3.732, 21.9], [3.223, 1.845, 17.356], [3.222, 1.852, 19.336], [4.857, 0.939, 19.956], [4.85, 0.937, 16.717], [3.234, 1.864, 22.546], [3.229, 1.864, 24.526], [4.833, 0.931, 25.118], [4.849, 0.925, 21.938], [1.619, 4.674, 17.365], [1.608, 4.658, 19.348], [3.232, 3.724, 19.947], [3.222, 3.72, 16.723], [1.612, 4.656, 22.534], [1.63, 4.667, 24.498], [3.227, 3.722, 25.121], [3.223, 3.728, 21.931], [-0.0, 1.859, 27.717], [-0.001, 1.875, 29.68], [1.592, 0.927, 30.329], [1.6, 0.936, 27.079], [-1.624, 4.67, 27.722], [-1.612, 4.655, 29.702], [-0.004, 3.725, 30.307], [0.001, 3.725, 27.125], [3.223, 1.845, 27.725], [3.222, 1.852, 29.705], [4.857, 0.939, 30.325], [4.85, 0.937, 27.086], [1.619, 4.674, 27.734], [1.608, 4.658, 29.717], [3.232, 3.724, 30.316], [3.222, 3.72, 27.092]]}, "superlattice_after_relaxing": {"cell_A": [[6.456, 0.0, 0.0], [-3.228, 5.591, 0.0], [0.0, 0.0, 31.628]], "symbols": ["Cd", "O", "Zn", "O", "Zn", "O", "Zn", "O", "Zn", "O", "Cd", "O", "Zn", "O", "Zn", "O", "Zn", "O", "Zn", "O", "Zn", "O", "Zn", "O", "Zn", "O", "Zn", "O", "Mg", "O", "Zn", "O", "Cd", "O", "Zn", "O", "Zn", "O", "Cd", "O", "Zn", "O", "Zn", "O", "Zn", "O", "Zn", "O", "Mg", "O", "Zn", "O", "Zn", "O", "Mg", "O", "Zn", "O", "Mg", "O", "Zn", "O", "Zn", "O", "Zn", "O", "Zn", "O", "Zn", "O", "Mg", "O", "Zn", "O", "Zn", "O", "Mg", "O", "Mg", "O", "Mg", "O", "Zn", "O", "Zn", "O", "Mg", "O", "Zn", "O", "Zn", "O", "Zn", "O", "Zn", "O"], "positions_A": [[-0.006, 1.88, 1.423], [-0.004, 1.797, 3.577], [1.645, 0.944, 4.085], [1.723, 0.911, 0.602], [0.0, 1.819, 6.723], [0.004, 1.847, 8.715], [1.641, 0.932, 9.313], [1.632, 0.907, 6.066], [-1.634, 4.692, 1.296], [-1.741, 4.77, 3.26], [-0.017, 3.853, 4.147], [-0.007, 3.873, 0.621], [-1.648, 4.646, 6.758], [-1.633, 4.65, 8.719], [0.016, 3.735, 9.302], [0.021, 3.729, 6.308], [3.221, 1.888, 1.357], [3.226, 1.887, 3.367], [4.806, 0.944, 4.091], [4.721, 0.913, 0.602], [3.242, 1.882, 6.671], [3.233, 1.879, 8.642], [4.823, 0.93, 9.317], [4.835, 0.894, 6.073], [1.618, 4.696, 1.301], [1.722, 4.766, 3.269], [3.224, 3.758, 4.004], [3.218, 3.737, 0.678], [1.658, 4.656, 6.761], [1.652, 4.655, 8.703], [3.231, 3.705, 9.378], [3.22, 3.74, 5.999], [0.002, 1.859, 12.082], [-0.007, 1.78, 14.245], [1.645, 0.917, 14.736], [1.731, 0.888, 11.264], [-1.625, 4.669, 11.952], [-1.736, 4.741, 13.919], [-0.006, 3.841, 14.819], [0.003, 3.85, 11.272], [3.229, 1.857, 12.031], [3.224, 1.866, 14.028], [4.799, 0.914, 14.741], [4.727, 0.889, 11.266], [1.629, 4.67, 11.955], [1.725, 4.74, 13.921], [3.222, 3.737, 14.666], [3.229, 3.704, 11.351], [-0.005, 1.778, 17.357], [-0.008, 1.818, 19.313], [1.596, 0.906, 19.982], [1.616, 0.886, 16.713], [-0.011, 1.87, 22.569], [0.002, 1.846, 24.535], [1.625, 0.923, 25.116], [1.61, 0.915, 21.947], [-1.657, 4.637, 17.404], [-1.633, 4.63, 19.364], [-0.016, 3.679, 19.914], [-0.002, 3.681, 16.982], [-1.595, 4.622, 22.55], [-1.614, 4.655, 24.517], [0.017, 3.732, 25.136], [0.009, 3.708, 21.876], [3.222, 1.832, 17.344], [3.221, 1.832, 19.318], [4.844, 0.912, 19.983], [4.829, 0.883, 16.718], [3.233, 1.84, 22.577], [3.232, 1.852, 24.539], [4.838, 0.918, 25.121], [4.841, 0.902, 21.948], [1.648, 4.638, 17.425], [1.615, 4.626, 19.386], [3.228, 3.685, 19.996], [3.22, 3.698, 16.658], [1.597, 4.631, 22.534], [1.63, 4.659, 24.485], [3.23, 3.718, 25.104], [3.217, 3.706, 21.959], [0.001, 1.871, 27.728], [-0.004, 1.914, 29.685], [1.615, 0.96, 30.277], [1.595, 0.95, 27.071], [-1.622, 4.68, 27.714], [-1.617, 4.676, 29.68], [-0.004, 3.773, 30.307], [0.003, 3.728, 27.11], [3.228, 1.872, 27.683], [3.225, 1.904, 29.646], [4.834, 0.96, 30.278], [4.862, 0.949, 27.073], [1.625, 4.68, 27.719], [1.61, 4.676, 29.682], [3.224, 3.754, 30.32], [3.228, 3.744, 27.053]]}, "run_times": ["r²SCAN+rVV10 relaxation of a strained layer in VASP, 2 runs (32 atoms): 1,999 to 2,408 s each on 16 vCPUs (Intel Xeon).", "r²SCAN and HSE06 levels of a strained layer in VASP, 2 runs (32 atoms): 2,542 to 3,704 s each on 16 vCPUs (AMD EPYC, Intel Xeon).", "r²SCAN levels of a strained layer, without and with spin–orbit coupling, in VASP, 2 runs (32 atoms): 695 to 868 s each on 16 vCPUs (AMD EPYC).", "r²SCAN relaxation of the superlattice in VASP, 2 runs (96 atoms): 2,544 to 2,870 s each on 60 vCPUs (Intel Xeon)."]}